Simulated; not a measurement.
{"formula": "La5As4Se", "space_group": "I4/mmm", "property": "relaxed structure and formation energy", "method": {"name": "r²SCAN+rVV10", "program": "dft"}, "notes": ["A learned potential took the relaxation's first steps, and DFT finished it. No distortion of lower symmetry was looked for, except any that an order of spins or orbitals brings, so the crystal may be unstable against one.", "The hull is built from a list of measured and predicted phases of these elements, in the same method. Most of those were relaxed by a learned potential and then loosely by DFT, which in a few left the potential's cell as it was.", "The states at the Fermi level are averaged over about 0.1 eV.", "A label such as La1 counts that element's sites, in the structure's order.", "The formation energy is relative to double hcp La, grey As and trigonal Se."], "values": {"formation_energy_eV_per_atom": -1.955, "energy_above_hull_meV_per_atom": 12, "cohesive_energy_eV_per_atom": 5.56, "band_gap_eV": 0.0, "states_at_fermi_level_per_eV_per_atom": 0.22, "unenhanced_sommerfeld_coefficient_mJ_per_K2_per_mol_of_atoms": 0.51, "density_g_per_cm3": 6.11, "volume_Å3_per_atom": 29.15, "magnetic_order": "none", "dimensions_of_bonding": 3, "is_polar": false, "nearest_neighbours_Å": {"La–As": 3.01, "La–Se": 3.08}, "neighbours": {"La1": "2 As at 3.02 Å and 4 Se at 3.08 Å [LaAs₂Se₄ octahedron]", "La2": "6 As (1 at 3.07, 4 at 3.08 and 1 at 3.14 Å) [LaAs₆ octahedron]", "La3": "5 As (1 at 3.01 and 4 at 3.08 Å) and 1 Se at 3.14 Å [LaAs₅Se octahedron]", "As1": "6 La (1 at 3.02, 4 at 3.08 and 1 at 3.14 Å)", "As2": "6 La (1 at 3.01, 1 at 3.07 and 4 at 3.08 Å)", "Se": "6 La (4 at 3.08 and 2 at 3.14 Å)"}, "lowest_mixture_of_other_formulas": [{"formula": "La6As5Se", "space_group": "C2/m", "share_of_atoms": 0.8, "formation_energy_eV_per_atom": -1.95, "structure_is_from": "Alexandria"}, {"formula": "La3As2Se", "space_group": "Immm", "share_of_atoms": 0.2, "formation_energy_eV_per_atom": -2.037, "structure_is_from": "Alexandria"}], "energy_above_that_mixture_meV_per_atom": 12}, "structure": {"cell": {"a": 4.352, "c": 30.772}, "sites": [["La", "2a", 0, 0, 0], ["La", "4e", 0, 0, 0.2003], ["La", "4e", 0, 0, 0.3981], ["As", "4e", 0, 0, 0.0982], ["As", "4e", 0, 0, 0.3002], ["Se", "2b", 0, 0, 0.5]], "relaxed_in": "r²SCAN+rVV10", "before_relaxation": {"source": "a calculated one from the Alexandria database", "space_group": "I4/mmm", "cell": {"a": 4.362, "c": 30.865}, "sites": [["La", "2a", 0, 0, 0], ["La", "4e", 0, 0, 0.2004], ["La", "4e", 0, 0, 0.3981], ["As", "4e", 0, 0, 0.0984], ["As", "4e", 0, 0, 0.3002], ["Se", "2b", 0, 0, 0.5]]}}, "notes_on_the_results": {"notes": ["Through its 2 As and 4 Se, La1 shares edges with 12 La, and corners with 6 La (La–Se/As–La 180°). Through its 6 As, La2 shares edges with 12 La, and corners with 6 La (La–As–La 179 to 180°). Through its 5 As and 1 Se, La3 shares edges with 12 La, and corners with 6 La (La–As/Se–La 176 to 180°).", "Another structure of this formula, one built by analogy with a form of Tm₅As₄Se, in space group C2/m, lies 11 meV per atom below the crystal. That structure has a formation energy of −1.966 eV per atom and 29.2 Å³ per atom, and is listed with 10 atoms in its primitive cell. On its own mesh of k-points, that structure's gap is zero in r²SCAN+rVV10.", "No lower state came from starting with parallel spins."], "on_the_method": {"known_error": "On compounds with a large volume per atom in our tests, it missed measured formation enthalpies by 0.06 eV per atom and volumes by 1.7% on average. Its competing phases and elements may have used any of our builds. Put on one zero, their energies agreed within 0.13 meV per atom in nine of ten, but about one magnetic run in fifty ended in another state."}}, "run_times": {"relaxation_and_ground_state": ["The learned potential PET-MAD, first guess at the structure, which DFT may not use (10 atoms): 10 s on 4 vCPUs (AMD EPYC).", "r²SCAN+rVV10 single point, 5 runs (10 atoms): from 19 s (128 k-points, light settings) to 38 s (288 k-points) on 4 vCPUs (Intel Xeon), summing to 2.4 min.", "r²SCAN+rVV10 relaxation (10 atoms, 144 k-points, 4 steps): 4 s on 16 vCPUs (AMD EPYC).", "r²SCAN+rVV10 single point with band energies (10 atoms, 243 k-points, bands at 91 k-points): 16 s on 16 vCPUs (Intel Xeon).", "Together these used 15 vCPU-minutes."]}}